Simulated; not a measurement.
{"formula": "SrCaTeSe", "space_group": "R3m", "property": "point defect", "of": {"defect": "F on Se's site"}, "method": {"name": "HSE06 supercell at one k-point, with the atoms held where r²SCAN+rVV10 left them after a search in PBEsol, and corrected for its size", "program": "VASP 6.6.1, with our DFT code for the band gap and the permittivities, and pydefect 0.10.1 for the correction"}, "notes": ["Charges from +1 to −1 were calculated, in a supercell of 48 atoms whose images lie 11.8 Å apart. There, at one mean-value k-point, away from Γ, VASP relaxed twelve defect structures with PBEsol, and then, with r²SCAN+rVV10, the best at each charge that the defect held. A relaxation stops, often at its first step in the second functional, once it is predicted to gain under 4 meV more in the first or 8 meV in the second, and that gain is counted. One that runs out of steps may have up to 50 meV left. The size correction (after Kumagai and Oba) uses a static permittivity of 10.8 to 10.9 by axis.", "Only the nearest neighbours are listed, so longer bonds may be left out.", "The remaining notes are on the crystal's structure and ground state.", "The gap in r²SCAN+rVV10 is typically 20 to 30% too narrow, by our tests.", "With spin–orbit coupling a gap in r²SCAN+rVV10 is usually too narrow, so it needn't be nearer the real one than the gap without."], "caution": "Some of these results are doubtful; see the notes after them.", "structure": {"cell": {"a": 4.442, "c": 21.86}, "sites": [["Sr", "3a", 0, 0, 0], ["Ca", "3a", 0, 0, 0.4895], ["Te", "3a", 0, 0, 0.2401], ["Se", "3a", 0, 0, 0.7486]], "relaxed_in": "r²SCAN+rVV10", "starting_structure": "a calculated one from the Alexandria database"}, "values": {"host_band_gap_eV": 2.41, "stable_charges": [1, 0], "further_charges_may_be_stable": true, "transition_levels": [{"charges": "+1/0", "above_valence_band_eV": null, "below_conduction_band_eV": null}]}, "ground_state": {"method": "r²SCAN+rVV10", "program": "our DFT code", "energy_above_hull_meV_per_atom": 42, "magnetic_order": "none"}, "notes_on_the_results": {"notes": ["VASP then ran HSE06 on two of the defect's structures and on the perfect cell, with the atoms held. Those are the states that were stable in r²SCAN or might become so, and the hybrid hasn't tested any other charge. The valence-band top is the perfect cell's highest level, moved by r²SCAN's step from its k-point to the true top, and the gap of 2.4 eV is HSE06's by our DFT code. These values leave out spin–orbit coupling, which narrows the ground state's gap by 0.24 eV.", "As the Fermi level rises through the gap, the defect's charge goes from +1 to 0. (+1/0) isn't settled: at a charge of 0, the search for a trapped electron found only one that has at most a quarter of its orbital on any one atom, and whose depth this method can't give. Such a carrier can still be a small polaron that one atom shares with its neighbours. By r²SCAN or r²SCAN+rVV10, with the self-interaction taken out, most that we examined had over two thirds of their orbital on seven atoms. It isn't known whether the defect can turn negative.", "Counting from the valence-band top, the study from r²SCAN+rVV10's energies, in the same gap, has (+1/−1) unsettled at 2.36 eV. Not all of that study's levels are settled.", "At a charge of +1, it has 1 Ca at 2.33 Å and 2 Sr at 2.56 Å, where Se had 3 Ca at 3.04 Å and 3 Sr at 3.13 Å (of which 1 Sr is now 4.12 Å away and 2 Ca are now 4.01 Å away), and lies 1.1 Å off the site.", "HSE06 often makes so wide a gap too narrow, by a few tenths of an eV or, in the widest, by over 2 eV, so levels may lie further from one edge or both than is given, and one just inside the true gap may be missed."], "on_the_method": {"known_error": "Twenty donors' levels were 0.13 eV from measured ones on average, but the eight deeper than 0.1 eV were 0.3 off and the worst 1.2."}}, "run_times": {"this_property": ["Our DFT code, r²SCAN single point, 2 runs (4 atoms): 6 s (108 k-points) and 10 s (338 k-points) on 4 vCPUs (AMD EPYC).", "Our DFT code, r²SCAN single point with band energies, 2 runs (4 atoms, 108 k-points): 8 s (bands at 8 k-points) and 13 s (bands at 69 k-points) on 4 vCPUs (AMD EPYC).", "Our DFT code, HSE06 single point (4 atoms, 108 k-points): 14 s on 16 vCPUs (AMD EPYC).", "Our DFT code, r²SCAN single point with band energies (4 atoms, 196 k-points, bands at 4 k-points): 7 s on 4 vCPUs (AMD EPYC).", "Our DFT code, r²SCAN DFPT Γ-point phonons, permittivity and Born charges with their ground state (4 atoms, 108 k-points, further k-points of its own for the field's response): 47 s on 4 vCPUs (AMD EPYC).", "pydefect, finite-size charge corrections, 21 runs: 1 to 3 s each on 4 vCPUs (AMD EPYC), summing to 43 s.", "Its runs, timed or not, include those on the perfect crystal, and the semilocal search for the defect's structures."]}}